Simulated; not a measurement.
{"formula": "Rh3Cu5", "space_group": "R-3m", "property": "Bader charges", "method": {"name": "r²SCAN, with Bader's analysis of the density", "program": "our DFT code", "known_error": "In our tests on over 100 crystals, our DFT code's and VASP's mean charges of an element differed by 0.01 e in the median, and by about 0.3 e at most, in perchlorates, where our DFT code's match a calculation with all the electrons."}, "notes": ["A Bader charge is not an oxidation state: in a salt it's usually smaller, and in an alloy it also counts how the atoms share the space.", "Our own script averages the atoms' charges, and gives any maximum of the density on a bond between two like atoms of a non-metal or metalloid to those atoms.", "Electrons between the atoms, as in an electride, count as an atom's unless the density has a maximum there."], "caution": "The crystal's structure or ground state is in some doubt; see the notes after the results.", "values": {"mean_charges_e": {"Rh": -0.26, "Cu": 0.16}, "mean_basin_volumes_Å3": {"Rh": 14.9, "Cu": 11.1}}, "structure": {"cell": {"a": 5.234, "c": 12.689}, "sites": [["Rh", "9d", 0.5, 0, 0.5], ["Cu", "3a", 0, 0, 0], ["Cu", "3b", 0, 0, 0.5], ["Cu", "9e", 0.5, 0, 0]], "relaxed_in": "r²SCAN", "starting_structure": "a calculated one from the Alexandria database"}, "ground_state": {"method": "r²SCAN", "program": "our DFT code", "energy_above_hull_meV_per_atom": 51, "magnetic_order": "ferromagnetic", "kind_of_order_is_decided_in_this_method": false}, "notes_on_the_results": {"notes": ["The remaining notes are on the crystal's structure and ground state.", "The magnetic order is undecided, since the lowest states are too close to rank with confidence. DFT often gives a metal weak moments that the real one lacks, so this one's may not be real."]}, "run_times": {"this_property": ["Our DFT code, r²SCAN single point with Bader charges (8 atoms, 1,024 k-points, spin-polarised): 39 s on 16 vCPUs (AMD EPYC)."]}}